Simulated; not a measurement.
{"formula": "RbTlHg2Se4", "space_group": "I222", "property": "band gap", "method": {"name": "HSE06, without phonons or spin–orbit coupling, but for the values that name the coupling", "program": "dft", "known_error": "In our tests on 150 semiconductors to which it gave 1 to 4 eV, HSE06 missed the measured gap by 0.3 eV on average, and was up to about 1 eV too narrow in ionic ones."}, "notes": ["HSE06's band edges were sought on its k-mesh, at points where the ground state's bands lie at or near their edges, and where its own levels pointed to a narrower gap. So a place that symmetry doesn't fix is usually taken from those bands, and is only rough.", "The change that spin–orbit coupling makes to the gap is from HSE06 made self-consistent with it.", "In our tests on 16 gaps under 4 eV, HSE06 with the coupling was 0.2 eV narrower than measured on average, and it can be 1 eV narrower in an ionic crystal.", "Coordinates of k are in the reciprocal axes of the conventional cell."], "values": {"band_gap_eV": 1.98, "gap_type": "indirect", "valence_top_at": "near k = (0.5, 0, 0)", "conduction_bottom_at": "Γ", "least_direct_gap_eV": 2.09, "least_direct_gap_at": "Γ", "band_gap_with_spin_orbit_eV": 1.92, "least_direct_gap_with_spin_orbit_eV": 2.01}, "structure": {"cell": {"a": 6.996, "b": 8.231, "c": 8.766}, "sites": [["Rb", "2a", 0, 0, 0], ["Tl", "2c", 0, 0, 0.5], ["Hg", "4j", 0, 0.5, 0.1822], ["Se", "8k", 0.2231, 0.187, 0.3247]], "relaxed_in": "r²SCAN+rVV10", "starting_structure": "a calculated one from the Alexandria database"}, "ground_state": {"method": "r²SCAN+rVV10", "program": "dft", "energy_above_hull_meV_per_atom": 10, "band_gap_eV": 1.45, "band_gap_with_spin_orbit_eV": 1.4, "magnetic_order": "none"}, "run_times": {"this_property": ["HSE06 single point, 2 runs (8 atoms): 5 s (16 k-points) and 22 s (4×4×4 k-mesh) on 16 vCPUs.", "HSE06+SOC single point (8 atoms, 16 k-points): 88 s on 16 vCPUs (Intel Xeon).", "Together these used 31 vCPU-minutes."]}}